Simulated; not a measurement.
{"formula": "In3AlN4", "space_group": "Cm", "property": "point defect", "of": {"defect": "Sn on In's site", "site": ["In", "2a", 0.4867, 0, 0.4897]}, "method": {"name": "HSE06 supercell at one k-point, with the atoms held where r²SCAN left them after a search in PBEsol, and corrected for its size", "program": "VASP 6.6.1, with our DFT code for the band gap and the permittivities, and pydefect 0.10.1 for the correction", "known_error": "Twenty donors' levels were 0.13 eV from measured ones on average, but the eight deeper than 0.1 eV were 0.3 off and the worst 1.2."}, "notes": ["A DX centre isn't ruled out, since the search has missed that deep state of charge −1 in other such donors. Only the nearest neighbours are listed, so longer bonds may be left out.", "A shallow level's depth isn't the hybrid's own, since the model takes its mass and permittivity from the study in r²SCAN."], "caution": "Some of these results are doubtful; see the notes after them.", "structure": {"cell": {"a": 12.596, "b": 3.421, "c": 5.952, "beta": 117.86}, "sites": [["In", "2a", 0, 0, 0], ["In", "2a", 0.2424, 0, 0.9055], ["In", "2a", 0.4867, 0, 0.4897], ["Al", "2a", 0.7442, 0, 0.4169], ["N", "2a", 0.1964, 0, 0.2227], ["N", "2a", 0.4326, 0, 0.0973], ["N", "2a", 0.6818, 0, 0.6555], ["N", "2a", 0.9157, 0, 0.5901]], "relaxed_in": "r²SCAN", "starting_structure": "an ordered model of a disordered alloy, made by putting other elements into a structure from the Materials Project or the Crystallography Open Database and relaxing it with the learned potential PET-OMat"}, "values": {"host_band_gap_eV": 1.41, "stable_charges": [1, 0], "transition_levels": [{"charges": "+1/0", "above_valence_band_eV": 1.4, "below_conduction_band_eV": 0.01, "kind": "shallow donor"}]}, "ground_state": {"method": "r²SCAN", "program": "our DFT code", "energy_above_hull_meV_per_atom": 69, "magnetic_order": "none"}, "notes_on_the_results": {"notes": ["Charges from +1 to −1 were calculated, in a supercell of 72 atoms whose images lie 10.3 Å apart. There, at one mean-value k-point, away from Γ, VASP relaxed ten defect structures with PBEsol, and then, with r²SCAN, the best at each charge that the defect held. A relaxation stops, often at its first step in the second functional, once it is predicted to gain under 4 meV more in the first or 8 meV in the second, and that gain is counted. One that runs out of steps may have up to 50 meV left. The size correction (after Kumagai and Oba) uses a static permittivity of 11.2 to 12.2 by axis. Of three sites it is on the one that is lowest at a charge of +1, by 0.03 and 0.22 eV in PBEsol. Its other charges were started only there, and on another site its levels may differ.", "VASP then ran HSE06 on two of the defect's structures and on the perfect cell, with the atoms held. Those are the states that were stable in r²SCAN or might become so, and the hybrid hasn't tested any other charge. The valence-band top is the perfect cell's highest level, moved by r²SCAN's step from its k-point to the true top, and the gap of 1.4 eV is HSE06's by our DFT code.", "As the Fermi level rises through the gap, the defect's charge goes from +1 to 0. (+1/0) is shallow: no deeper state of its electron was found, and a hydrogen-like model with a calculated band mass of 0.13 free-electron masses binds it by roughly 0.013 eV. No negative state was found to be stable in the gap.", "Counting from the valence-band top, the study from r²SCAN's energies, in the same gap, has (+1/0) shallow, about 0.013 eV from the conduction-band bottom by a hydrogen-like model.", "At a charge of +1, it has 4 N at 2.04 to 2.11 Å, where In had 4 N at 2.11 to 2.18 Å.", "In HSE06 some of the charge is in a band at a charge of 0, so that state is left out.", "These further numbers aren't settled. A state at a charge of 0 isn't counted, since some of the charge is in a band. If it is counted, then by HSE06's own states, at +1 and 0, (+1/0) lies 0.73 eV inside the conduction band. The energy of so spread an electron depends on the cell. At its one k-point, the perfect crystal's lowest empty level lies 1.07 eV above the conduction-band bottom, and the electron gains up to 0.13 eV by exchange with itself.", "The remaining notes are on the crystal's structure and ground state.", "At its size, the gap in r²SCAN is typically 20 to 40% too narrow, by our tests, and can be under half the real one."]}, "run_times": {"this_property": ["Our DFT code, r²SCAN single point (8 atoms, 80 k-points): 5 s on 4 vCPUs (AMD EPYC).", "Our DFT code, HSE06 single point (8 atoms, 135 k-points): 39 s on 16 vCPUs (AMD EPYC).", "Our DFT code, r²SCAN single point with band energies (8 atoms, 225 k-points, bands at 4 k-points): 9 s on 4 vCPUs (AMD EPYC).", "Our DFT code, r²SCAN DFPT Γ-point phonons, permittivity and Born charges with their ground state (8 atoms, 384 k-points, 384-point k-mesh for the density and further k-points of its own for the field's response): 61 s on 16 vCPUs (AMD EPYC).", "pydefect, finite-size charge corrections, 10 runs: 2 to 4 s each on 4 vCPUs (Intel Xeon), summing to 25 s.", "Its runs, timed or not, include those on the perfect crystal, and the semilocal search for the defect's structures."]}}